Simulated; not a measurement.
{"formula": "Rb2PbSn2S4", "space_group": "C2/m", "property": "relaxed structure and formation energy", "method": {"name": "r²SCAN+rVV10", "program": "dft"}, "notes": ["A learned potential took the relaxation's first steps, and DFT finished it. No distortion of lower symmetry was looked for, except any that an order of spins or orbitals brings, so the crystal may be unstable against one.", "The values with spin–orbit coupling rest on a further run, with no atom moved. All the others leave it out. In our tests on four compounds of Pb, formation energies lay 0.12 eV per atom below measured enthalpies on average without the coupling, and 0.03 below with it.", "The hull is built from a list of measured and predicted phases of these elements, in the same method. Most of those were relaxed by a learned potential and then loosely by DFT, which in a few left the potential's cell as it was.", "Without spin–orbit coupling, which lowers free atoms of Tl, Pb, Bi and Po, the cohesive energy is too high.", "A label such as S1 counts that element's sites, in the structure's order.", "The formation energy is relative to bcc Rb, fcc Pb, grey Sn and orthorhombic S₈.", "Our list of phases has no other structure of this formula, so none was compared."], "caution": "Some of these results are doubtful; see the notes after them.", "structure": {"cell": {"a": 17.424, "b": 4.057, "c": 8.5, "beta": 118.74}, "sites": [["Rb", "4i", 0.1126, 0, 0.5299], ["Pb", "2a", 0, 0, 0], ["Sn", "4i", 0.3027, 0, 0.943], ["S", "4i", 0.1891, 0, 0.2497], ["S", "4i", 0.4543, 0, 0.205]], "relaxed_in": "r²SCAN+rVV10", "before_relaxation": {"source": "a calculated one from the Alexandria database", "space_group": "C2/m", "cell": {"a": 17.854, "b": 4.134, "c": 8.618, "beta": 118.28}, "sites": [["Rb", "4i", 0.1157, 0, 0.5323], ["Pb", "2a", 0, 0, 0], ["Sn", "4i", 0.3074, 0, 0.9496], ["S", "4i", 0.1862, 0, 0.2426], ["S", "4i", 0.4573, 0, 0.2059]]}}, "values": {"formation_energy_eV_per_atom": -0.857, "energy_above_hull_meV_per_atom": 44, "cohesive_energy_eV_per_atom": 3.52, "band_gap_eV": 1.04, "gap_is_direct": false, "least_direct_gap_eV": 1.12, "density_g_per_cm3": 4.69, "volume_Å3_per_atom": 29.27, "magnetic_order": "none", "formation_energy_with_spin_orbit_eV_per_atom": -0.825, "band_gap_with_spin_orbit_eV": 0.97, "least_direct_gap_with_spin_orbit_eV": 1.02, "dimensions_of_bonding": 3, "is_polar": false, "nearest_neighbours_Å": {"Sn–S": 2.51, "Pb–S": 2.94, "Rb–S": 3.24}, "neighbours": {"Rb": "7 S at 3.24 to 3.65 Å and 1 Sn at 3.48 Å", "Pb": "6 S (2 at 2.94 and 4 at 3.02 Å) [PbS₆ octahedron, angles 84 to 96°]", "Sn": "3 S (1 at 2.51 and 2 at 2.65 Å) and 2 Sn at 3.18 Å [SnS₃, with angles of 100 and 102°]", "S1": "2 Sn at 2.65 Å (100° apart), 1 Pb at 2.94 Å and 3 Rb (1 at 3.24 and 2 at 3.65 Å)", "S2": "1 Sn at 2.51 Å, 2 Pb at 3.02 Å and 4 Rb (2 at 3.47 and 2 at 3.62 Å)"}, "shortest_distances_of_other_pairs_Å": {"Rb–Rb": 3.7, "Pb–Sn": 3.82, "Rb–Pb": 3.95}, "lowest_mixture_of_other_formulas": [{"formula": "Rb3SnS3", "space_group": "P2_1/c", "share_of_atoms": 0.518, "formation_energy_eV_per_atom": -1.224, "structure_is_by_analogy": true}, {"formula": "PbSnS2", "space_group": "Pmc2_1", "share_of_atoms": 0.444, "formation_energy_eV_per_atom": -0.598, "structure_is_from": "the Materials Project"}, {"formula": "Sn", "share_of_atoms": 0.037}], "energy_above_that_mixture_meV_per_atom": 44}, "notes_on_the_results": {"notes": ["Through its 6 S, Pb shares edges with 2 Pb and 4 Sn. Through its 3 S, Sn shares edges with 2 Pb, and corners with 2 Sn (Sn–S–Sn 100°). That count leaves out Rb.", "No moments survive from a start with parallel spins.", "The band gap is indirect, from a point near k = (0.08, 0.12, 0.39) to a point near k = (0.5, 0, −0.07). The least direct gap lies at a point near k = (0, 0.12, 0.47). Here k is in the reciprocal axes of the conventional cell.", "Spin–orbit coupling narrows the gap in r²SCAN+rVV10 little, if at all. In our tests on such compounds of Pb, Bi or Po, that gap was typically 20 to 30% narrower than HSE06's, which may itself be too wide."], "on_the_method": {"known_error": "On compounds with a large volume per atom in our tests, it missed measured formation enthalpies by 0.06 eV per atom and volumes by 1.7% on average. Its competing phases and elements may have used any of our builds. Put on one zero, their energies agreed within 0.13 meV per atom in nine of ten, but about one magnetic run in fifty ended in another state."}}, "run_times": {"relaxation_and_ground_state": ["The learned potential PET-MAD, first guess at the structure, which DFT may not use (9 atoms): 9 s on 4 vCPUs (AMD EPYC).", "r²SCAN+rVV10 single point, 3 runs (9 atoms): from 8 s (24 k-points) to 15 s (135 k-points) on 4 vCPUs (Intel Xeon), summing to 38 s.", "r²SCAN+rVV10 relaxation (9 atoms, 40 k-points, 9 steps): 12 s on 16 vCPUs (Intel Xeon).", "r²SCAN+rVV10 single point with band energies, 3 runs (9 atoms, 40 k-points): from 3 s (bands at 56 k-points) to 8 s (bands at 72 k-points) on 16 vCPUs, summing to 17 s.", "r²SCAN+rVV10+SOC single point with band energies (9 atoms, 24 k-points, bands at 13 k-points): 6 s on 16 vCPUs (Intel Xeon).", "Together these used 12 vCPU-minutes."]}}